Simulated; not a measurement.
{"formula": "Ba3FeSbO7", "space_group": "I4mm", "property": "magnetocrystalline anisotropy and orbital moments", "method": {"name": "r²SCAN with spin–orbit coupling, in the projected form, by second variation", "program": "dft", "known_error": "On insulators with first-row d³ or high-spin d⁵ ions in our tests, it missed the measured anisotropy by up to 0.35 meV per magnetic atom. On eight of those in the DFT code, second variation missed by up to 0.13 meV, which was half of that crystal's measured value, and gave the wrong sign for one with a tiny anisotropy. r²SCAN has no unique form for spins that can tilt. On 60 random magnets with small cells, in the DFT code but with older PAW data and coarser k-meshes, the spin–orbit part in its multicollinear form, which we trust less, differed from the projected form's by a median of 21%, and had the other sign for 6. In the projected form, second variation came within 10% of self-consistent runs for 56 of the 58 of those that had both."}, "notes": ["In the calculated order, spins are opposed in all of the Fe–Fe pairs at 4.03 Å and in none at 5.71 Å. The real crystal's pattern can be another.", "The anisotropy is for 0 K, and includes the dipolar energy. We haven't tested the orbital moments against measurements.", "An element's sites are numbered as they come in the structure.", "The remaining notes are on the crystal's structure and ground state.", "In our tests on oxides, the gap in r²SCAN with a U missed measured ones by 0.5 eV on average, and was about as often too wide as too narrow.", "r²SCAN+U can choose the wrong magnetic order, or give one to a crystal that really has none."], "values": {"anisotropy_constant_MJ_per_m3": 0.014, "anisotropy_energy_meV_per_magnetic_atom": 0.015, "easy_axis": "c", "direction_is_clear_of_the_known_error": false, "orbital_moments_μB": {"spins along c": {"Fe": 0.02}, "spins along [110]": {"Fe": 0.019}}}, "structure": {"cell": {"a": 4.035, "c": 22.275}, "sites": [["Ba", "2a", 0, 0, 0], ["Ba", "2a", 0, 0, 0.1688], ["Ba", "2a", 0, 0, 0.37], ["Fe", "2a", 0, 0, 0.574], ["Sb", "2a", 0, 0, 0.777], ["O", "2a", 0, 0, 0.486], ["O", "2a", 0, 0, 0.6914], ["O", "2a", 0, 0, 0.8661], ["O", "4b", 0, 0.5, 0.0839], ["O", "4b", 0, 0.5, 0.2811]], "relaxed_in": "r²SCAN+U (U = 2.5 eV on Fe)", "starting_structure": "a calculated one, made by putting other elements into a structure from the Materials Project or the Crystallography Open Database and relaxing it with the learned potential PET-OMat"}, "ground_state": {"method": "r²SCAN+U", "program": "dft", "energy_above_hull_meV_per_atom": 2, "magnetic_order": "antiferromagnetic"}, "notes_on_the_results": {"notes": ["Spin–orbit coupling is added to the collinear state by second variation. In r²SCAN the spin moments within atomic spheres are Fe ±3.72, O1 ±0.18 μB. This calculation leaves out the U, so its moments and gap differ from the ground state's. Without spin–orbit coupling, and on a rough k-mesh, the gap is about 1.3 eV.", "The easiest direction comes out as c. Spins along [110] cost 0.0154 meV per magnetic atom more, and along [1 −1 0], the hardest, 0.0154. The barrier between the first two is K = 0.0136 MJ/m³, to within about 0.0001 from the k-points and their smearing. K is less than semilocal functionals usually miss by in an insulator, so which direction is easier isn't settled. The order has less symmetry than the crystal, and this is for the domain whose spins are reversed by the shortest step along [1 −1 1] and kept by that along [111].", "In meV per magnetic atom, the energy along [110] less that along c is made of −0.028 from spin–orbit coupling in second variation and +0.044 from the dipolar fields between the atoms (without a sample's shape). Half the change in each element's spin–orbit energy is Ba +0.031, Fe −0.062, Sb +0.001, O +0.000. That splits what two elements cause together equally between them, and would add up to the first part if second order were exact.", "Orbital moments are means over a site's atoms, projected on orthogonalised (Löwdin) atomic orbitals, in second variation, and positive where parallel to the atom's spin.", "The dipolar part is summed over the spin density of the run without spin–orbit coupling. It leaves out each atom's field on itself, taking an atom to be all the points that lie nearest to it. With touching spheres as the atoms, it would be +0.054 meV per magnetic atom, in place of +0.044.", "In its projected form, r²SCAN sees the spin density only along the direction that is being tested, so a tilt of the spins away from that direction has no exchange field.", "The finest k-mesh has 256 points, with a smearing of 0.05 eV. The directions are compared by their free energies at that smearing. The PAW data and the cutoff, of 594 eV, are the defaults of the DFT code."]}, "run_times": {"this_property": ["r²SCAN single point (24 atoms, 32 k-points, spin-polarised): 36 s on 4 vCPUs (Intel Xeon).", "NumPy and SciPy, dipolar sum over the spin density: 23 s on 4 vCPUs (Intel Xeon).", "r²SCAN single point with force-theorem magnetic anisotropy, continued from the converged state, 2 runs (24 atoms, 32 k-points, spin-polarised): 4.2 min and 10 min (256-point k-mesh for the non-self-consistent bands) on 4 vCPUs (Intel Xeon).", "Together these used 62 vCPU-minutes."]}}